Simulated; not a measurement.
{"formula": "Y2RuIrZn", "space_group": "Imm2", "property": "Mössbauer parameters", "of": {"nucleus": "193Ir"}, "method": {"name": "r²SCAN", "program": "dft", "known_error": "These runs use's own PAW data, which differ from the ground state's."}, "notes": ["Spin–orbit coupling is left out, which can move the gradients at and beside Ir. In our tests it moved some heavy elements' by next to nothing, and Bi's in Bi₂Se₃ by over half."], "values": {"sites": {"Ir": {"isomer_shift_mm_per_s": 1.88, "quadrupole_splitting_mm_per_s": -4.47, "Vzz_1e21_V_per_m2": -27.6, "asymmetry": 0.54, "Vzz_axis": "along c (towards a neighbouring Ru)"}}}, "structure": {"cell": {"a": 4.192, "b": 8.268, "c": 5.744}, "sites": [["Y", "4d", 0, 0.2921, 0], ["Ru", "2a", 0, 0, 0.2771], ["Ir", "2a", 0, 0, 0.7218], ["Zn", "2b", 0, 0.5, 0.5046]], "relaxed_in": "r²SCAN", "starting_structure": "a calculated one from the Open Quantum Materials Database"}, "ground_state": {"method": "r²SCAN", "program": "dft", "energy_above_hull_meV_per_atom": 4, "magnetic_order": "none"}, "notes_on_the_results": {"notes": ["The parameters are for atoms at rest. Velocities are for the γ ray of 73 keV. The splitting has the sign of eQVzz, for the ground level's tabulated quadrupole moment Q of +751 mb (Stone, IAEA, INDC(NDS)-0833, 2021).", "By Löwdin's projections in the DFT code, Ir's d orbitals hold 8.22 electrons, and dxy + dx²−y² − (dxz + dyz)/2 − dz² is +0.16, with z along the axis of Vzz. These counts move charge from anions to cations, so they compare only between sites with like neighbours, and to about 0.03 electron. A positive imbalance makes Vzz more positive, but uneven p orbitals, which aren't counted, often outweigh it.", "The isomer shift is against Ir metal, from the density at the nucleus by a straight line that is fitted to the measured shifts of 7 sites. So few sites make the known error itself unsure, and five of them are complex ions, which we calculated in salts of our own choice."]}, "run_times": {"this_property": ["r²SCAN single point with electric field gradients (5 atoms, 4,000 k-points): 90 s on 4 vCPUs (Intel Xeon).", "r²SCAN single point with electric field gradients on a coarser k-mesh as a check (5 atoms, 1,944 k-points): 34 s on 4 vCPUs (Intel Xeon).", "r²SCAN single point (5 atoms, 864 k-points): 32 s on 4 vCPUs (AMD EPYC).", "Together these used 10 vCPU-minutes."]}}